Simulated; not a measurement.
{"formula": "HfZrRu2", "space_group": "P4/mmm", "property": "plasma frequency and Fermi velocity", "method": {"name": "r²SCAN", "program": "The DFT code and BoltzTraP2 26.3.1", "known_error": "In our tests on 28 metals, its plasma frequencies missed the measured ones by 13% in the median and were mostly too high, most of all in the magnets Fe and FeSn, at 1.7 and 2.6 times the measured."}, "notes": ["BoltzTraP2 interpolated the bands from 272 irreducible k-points. The sums over the Fermi surface are at 300 K, without spin–orbit coupling. The plasma frequency is Drude's, unscreened. All electrons are taken to have one mean free path λ, which isn't calculated. Correlations that make electrons heavier are left out."], "values": {"plasma_frequency_eV": 4.5, "rms_fermi_velocity_1e5_m_per_s": 8.1, "resistivity_times_mean_free_path_1e-16_ohm_m2": 20.0, "lowest_plasma_frequency_eV": 4.47, "highest_plasma_frequency_eV": 4.57, "resistivity_times_mean_free_path_along_best_axis_1e-16_ohm_m2": 19.6, "resistivity_times_mean_free_path_along_worst_axis_1e-16_ohm_m2": 20.2}, "structure": {"cell": {"a": 4.589, "c": 3.244}, "sites": [["Hf", "1a", 0, 0, 0], ["Zr", "1c", 0.5, 0.5, 0], ["Ru", "2e", 0, 0.5, 0.5]], "relaxed_in": "r²SCAN", "starting_structure": "a calculated one from the Alexandria database"}, "ground_state": {"method": "r²SCAN", "program": "dft", "energy_above_hull_meV_per_atom": 2, "magnetic_order": "none"}, "notes_on_the_results": {"notes": ["The plasma frequency is 4.47 eV in the ab plane and 4.57 along c, with a root mean square of 4.50. On their own k-mesh, these sums have 0.20 states per eV and atom at the Fermi level.", "The resistivity times λ is 20.2 × 10⁻¹⁶ Ω m² in the ab plane and 19.6 along c, with a harmonic mean of 20.0."]}, "run_times": {"this_property": ["r²SCAN single point with band energies, 3 runs (4 atoms, 648 k-points): from 10 s (bands at 110 k-points) to 16 s (bands at 320 k-points) on 4 vCPUs (AMD EPYC), summing to 38 s.", "BoltzTraP2, band interpolation and Boltzmann transport, 2 runs (4 atoms, 7 bands): 10 s (272 irreducible k-points) and 16 s (110 irreducible k-points) on 4 vCPUs (AMD EPYC).", "Together these used 4.3 vCPU-minutes."]}}